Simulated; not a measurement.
{"material": "ZnS with Cd on 25% of the cation sites, stress-free", "wanted": "its permittivity, stiffness and piezoelectric constants", "series": ["ZnS with 12 X on cation sites, in a cell of 48 formula units, stress-free: the element X changes", "ZnS with n Cd on cation sites, in a cell of 48 formula units, stress-free: the number n changes"], "method": "Plane-wave PAW DFT in our DFT code, at 0 K, in a neutral periodic cell of 48 formula units, Zn36Cd12S48, with a smooth cutoff centred at 570 eV (510 in HSE06). Structures were searched with the learned potential PET-MAD, and relaxed on the forces of r²SCAN+rVV10. The cations are in one fixed quasi-random arrangement. The cell's a and c are relaxed, and it keeps its hexagonal shape. Values in r²SCAN, PBEsol, LDA and HSE06 are each relaxed again in that functional, on its own lattice. Gaps are between the last filled and the first empty level on four k-points that include Γ, after a search for lower electronic states. Optical permittivities and Born charges are by perturbation theory, on k-points that our DFT code refines. The ions' harmonic response, the stiffness and the Berry phases are by finite differences on a shifted 2×2×2 k-mesh, and in HSE06 on those four points.", "definitions": "Permittivities are relative and at fixed strain, stiffnesses are at fixed field, and piezoelectric constants are the proper ones. All are those of one domain, with no part from moving walls, hopping defects or a change of phase. Axis 3 is c, from a cation to the anion that it bonds along c, and the tensors are averaged about it. d33f = e33/C33 and e31f = e31 − e33·C13/C33 are a clamped film's, kt² = e33²/(e33² + ε₀·ε33·C33), and the sound speed is the longitudinal one at open circuit. The effective polar frequency is that at which one vibration with all the Born charges' strength would give the ions' part of the permittivity. The shifts are means along axis 3, for a field or a strain along it, and linearity is tested only there. Coordinations are Hoppe's effective ones.", "known_errors": ["Mean errors of r²SCAN+rVV10 against measurements at room temperature, with marks that were set beforehand: undoped wurtzites' stiffness, 5% on 15 values (mark 10%); undoped wurtzites' piezoelectric constants, 17% on 6 values (mark 20%); undoped wurtzites' static permittivity, 8% on 5 values (mark 15%); d33 in wurtzite alloys other than AlScN, 57% on 4 values (mark 30%), which misses; their gain in d33, 37% on 6 changes with doping (mark 50%); wurtzites' optical permittivity, 12% on 11 values (mark 10%) and 37% on 5 changes with doping (mark 50%), which misses.", "Most alloys' measured values are films' or resonators', and laboratories differ by up to about half, so that error may not all be the method's. Strained films, GaN's piezoelectric constants and hosts other than AlN, GaN and ZnO weren't checked against measurements.", "Against denser k-meshes, in three alloys, the semilocal permittivities, stiffnesses and e33 moved by 0.2% at most, and the shears' e by under 2%.", "In 8 polar cells VASP, along our DFT code's patterns of shifts, differed on average by 12.6% in the ions' part of ε33, 1.2% in e33 and 0.3% in C33.", "In 12 nitride alloys, the standard deviation between two or three quasi-random arrangements was 0 to 8% in e33, 1 to 12% in d33f and 0 to 5% in ε33."], "phases": {"wurtzite": {"static_permittivity_33": {"r²SCAN+rVV10": 8.91, "r²SCAN": 9.05, "PBEsol": 9.53, "LDA": 9.31, "HSE06": 8.85}, "static_permittivity_11": {"r²SCAN+rVV10": 8.4, "r²SCAN": 8.51, "PBEsol": 8.97, "LDA": 8.79, "HSE06": 8.31}, "optical_permittivity_33": {"r²SCAN+rVV10": 5.54, "r²SCAN": 5.48, "PBEsol": 6.19, "LDA": 6.3, "HSE06": 5.18}, "optical_permittivity_11": {"r²SCAN+rVV10": 5.43, "r²SCAN": 5.38, "PBEsol": 6.07, "LDA": 6.18, "HSE06": 5.1}, "e33_C_per_m2": {"r²SCAN+rVV10": 0.31, "r²SCAN": 0.26, "PBEsol": 0.25, "LDA": 0.28, "HSE06": 0.23}, "e31_C_per_m2": {"r²SCAN+rVV10": -0.21, "r²SCAN": -0.18, "PBEsol": -0.18, "LDA": -0.2, "HSE06": -0.16}, "e15_C_per_m2": {"r²SCAN+rVV10": -0.16, "r²SCAN": -0.14, "PBEsol": -0.13, "LDA": -0.14, "HSE06": -0.12}, "d33_pm_per_V": {"r²SCAN+rVV10": 3.9, "r²SCAN": 3.3, "PBEsol": 3.3, "LDA": 3.4, "HSE06": 3.0}, "d31_pm_per_V": {"r²SCAN+rVV10": -2.3, "r²SCAN": -2.0, "PBEsol": -2.0, "LDA": -2.0, "HSE06": -1.7}, "d15_pm_per_V": {"r²SCAN+rVV10": -6.7, "r²SCAN": -5.5, "PBEsol": -5.2, "LDA": -5.3, "HSE06": -4.7}, "d33f_pm_per_V": {"r²SCAN+rVV10": 2.3, "r²SCAN": 1.95, "PBEsol": 1.92, "LDA": 1.92, "HSE06": 1.82}, "e31f_C_per_m2": {"r²SCAN+rVV10": -0.32, "r²SCAN": -0.27, "PBEsol": -0.27, "LDA": -0.3, "HSE06": -0.24}, "thickness_coupling_kt2_percent": {"r²SCAN+rVV10": 0.9, "r²SCAN": 0.6, "PBEsol": 0.6, "LDA": 0.6, "HSE06": 0.5}, "C33_GPa": {"r²SCAN+rVV10": 135, "r²SCAN": 132, "PBEsol": 132, "LDA": 144, "HSE06": 127}, "C11_GPa": {"r²SCAN+rVV10": 115, "r²SCAN": 113, "PBEsol": 113, "LDA": 123, "HSE06": 111}, "C12_GPa": {"r²SCAN+rVV10": 60, "r²SCAN": 57, "PBEsol": 57, "LDA": 63, "HSE06": 54}, "C13_GPa": {"r²SCAN+rVV10": 49, "r²SCAN": 46, "PBEsol": 47, "LDA": 52, "HSE06": 43}, "C44_GPa": {"r²SCAN+rVV10": 24, "r²SCAN": 25, "PBEsol": 24, "LDA": 26, "HSE06": 25}, "sound_speed_along_c_km_per_s": {"r²SCAN+rVV10": 5.57, "r²SCAN": 5.53, "PBEsol": 5.47, "LDA": 5.63, "HSE06": 5.46}, "gap_eV": {"r²SCAN+rVV10": 2.36, "r²SCAN": 2.36, "PBEsol": 1.78, "LDA": 1.78, "HSE06": 2.95}, "lattice_constants_A": {"r²SCAN+rVV10": [3.877, 6.347], "r²SCAN": [3.894, 6.373], "PBEsol": [3.865, 6.329], "LDA": [3.82, 6.263], "HSE06": [3.916, 6.398]}, "what_explains_them_in_r²SCAN+rVV10": {"c_over_a": 1.637, "mean_u": 0.3748, "least_and_most_buckling_of_a_column_A": [0.65, 0.86], "volume_per_cation_site_A3": 41.31, "density_g_per_cm3": 4.39, "by_element": {"Zn": {"coordination": 4.0, "bond_A": 2.336, "bader_charge_e": 0.97, "born_charge_11_33_e": [1.96, 2.05], "shift_against_S_pm_per_MV_per_cm": 0.34, "shift_against_S_pm_per_percent_of_strain": 0.97}, "Cd": {"coordination": 4.0, "bond_A": 2.51, "bader_charge_e": 0.93, "born_charge_11_33_e": [2.06, 2.16], "shift_against_S_pm_per_MV_per_cm": 0.46, "shift_against_S_pm_per_percent_of_strain": 2.05}, "S": {"coordination": 3.9, "bond_A": 2.367, "bader_charge_e": -0.96, "born_charge_11_33_e": [-1.98, -2.08]}}, "effective_polar_frequency_11_33_per_cm": [266, 261], "ions'_part_of_the_permittivity_33": {"linear": 3.37, "between fields of ±1 MV/cm": 3.37}, "with_the_ions_clamped": {"e33_C_per_m2": -0.71, "C33_GPa": 171}, "ions'_part_of_e33_C_per_m2": {"linear": 1.01, "between strains of ±0.5%": 1.01}}}}, "changes": {"from": "ZnS, stress-free", "the wurtzite phase's static permittivity along c": {"r²SCAN+rVV10": 0.28, "r²SCAN": 0.29, "PBEsol": 0.33, "LDA": 0.32, "HSE06": 0.24, "methods_agree_on_the_sign": "yes"}, "the wurtzite phase's e33, in C/m²": {"r²SCAN+rVV10": 0.1, "r²SCAN": 0.1, "PBEsol": 0.08, "LDA": 0.09, "HSE06": 0.07, "methods_agree_on_the_sign": "yes"}, "the wurtzite phase's d33 with its plane clamped, in pm/V": {"r²SCAN+rVV10": 0.95, "r²SCAN": 0.89, "PBEsol": 0.79, "LDA": 0.75, "HSE06": 0.74, "methods_agree_on_the_sign": "yes"}, "the wurtzite phase's thickness coupling kt², in %": {"r²SCAN+rVV10": 0.5, "r²SCAN": 0.4, "PBEsol": 0.4, "LDA": 0.3, "HSE06": 0.3, "methods_agree_on_the_sign": "yes"}, "the wurtzite phase's C33, in GPa": {"r²SCAN+rVV10": -20, "r²SCAN": -20, "PBEsol": -18, "LDA": -20, "HSE06": -16, "methods_agree_on_the_sign": "yes"}}, "r²SCAN+rVV10_structure_of_the_wurtzite_phase": {"cell_A": [[11.63, 0.0, 0.0], [0.0, 13.429, 0.0], [0.0, 0.0, 12.695]], "fractional_positions": {"Zn": "0.9976 0.0041 0.9992; 0.1590 0.2527 0.0028; 0.9984 0.1645 0.2492; 0.1618 0.4134 0.2466; 0.9943 0.0022 0.4998; 0.1571 0.2527 0.4977; 0.9956 0.1675 0.7502; 0.1573 0.4145 0.7539; 0.9981 0.4975 0.9971; 0.9996 0.6688 0.2531; 0.1605 0.9209 0.2536; 0.9965 0.5002 0.5031; 0.1582 0.7520 0.5003; 0.9938 0.6651 0.7461; 0.1577 0.9177 0.7463; 0.3283 0.1707 0.2551; 0.5022 0.4109 0.2512; 0.5065 0.2500 0.4940; 0.3302 0.4961 0.0047; 0.5050 0.7468 0.9966; 0.5021 0.9207 0.2545; 0.5066 0.7517 0.5041; 0.5060 0.9147 0.7465; 0.8354 0.2498 0.9963; 0.6711 0.1631 0.2561; 0.6732 0.9988 0.5005; 0.8350 0.2487 0.5024; 0.6739 0.1632 0.7430; 0.8363 0.4163 0.7510; 0.6705 0.5033 0.9969; 0.8370 0.7491 0.9972; 0.8381 0.9180 0.2517; 0.6727 0.5010 0.5041; 0.8350 0.7504 0.5013; 0.6747 0.6698 0.7516; 0.8375 0.9169 0.7467", "Cd": "0.1587 0.7496 0.9995; 0.3323 0.9990 0.0066; 0.5056 0.2531 0.0066; 0.3329 0.0008 0.4954; 0.3284 0.1655 0.7456; 0.5047 0.4146 0.7478; 0.3348 0.6653 0.2507; 0.3305 0.4972 0.4939; 0.3310 0.6696 0.7502; 0.6719 0.9965 0.0006; 0.8370 0.4145 0.2492; 0.6693 0.6702 0.2495", "S": "0.9995 0.0021 0.1845; 0.1622 0.2484 0.1877; 0.9966 0.1654 0.4344; 0.1505 0.4136 0.4298; 0.9973 0.0049 0.6840; 0.1515 0.2547 0.6817; 0.9991 0.1681 0.9353; 0.1641 0.4164 0.9389; 0.0095 0.5079 0.1809; 0.1575 0.7578 0.1963; 0.9969 0.6639 0.4379; 0.1518 0.9148 0.4364; 0.9985 0.5004 0.6875; 0.1515 0.7546 0.6846; 0.9886 0.6571 0.9290; 0.1550 0.9231 0.9291; 0.3315 0.0025 0.2056; 0.5022 0.2437 0.2035; 0.3302 0.1814 0.4390; 0.5145 0.4150 0.4355; 0.3327 0.9854 0.6930; 0.5115 0.2408 0.6769; 0.3233 0.1754 0.9427; 0.5011 0.4286 0.9438; 0.3332 0.4862 0.1897; 0.5001 0.7639 0.1788; 0.3335 0.6803 0.4492; 0.5135 0.9131 0.4371; 0.3197 0.4918 0.6907; 0.5131 0.7514 0.6868; 0.3402 0.6606 0.9487; 0.5000 0.9070 0.9291; 0.6696 0.9992 0.1981; 0.8327 0.2385 0.1810; 0.6720 0.1641 0.4398; 0.8338 0.4146 0.4471; 0.6711 0.9979 0.6858; 0.8345 0.2519 0.6867; 0.6767 0.1696 0.9262; 0.8329 0.4151 0.9372; 0.6579 0.4956 0.1797; 0.8453 0.7569 0.1816; 0.6695 0.6658 0.4469; 0.8350 0.9145 0.4368; 0.6800 0.5070 0.6874; 0.8350 0.7531 0.6853; 0.6715 0.6679 0.9369; 0.8465 0.9103 0.9304"}}, "run_times": ["one phase's search with PET-MAD, and its r²SCAN+rVV10 relaxations in our DFT code, 2 runs (96 atoms): 149 to 187 s each on 8 vCPUs (AMD EPYC, Intel Xeon).", "r²SCAN+rVV10 relaxations and responses to fields and strains, for 1 phase, in our DFT code (96 atoms): 7,002 s on 16 vCPUs (AMD EPYC).", "the phases relaxed again in r²SCAN, in our DFT code, with steps from PET-MAD (96 atoms): 60 s on 8 vCPUs (AMD EPYC).", "r²SCAN relaxations and responses to fields and strains, for 1 phase, in our DFT code (96 atoms): 9,492 s on 16 vCPUs (Intel Xeon).", "the phases relaxed again in PBEsol, in our DFT code, with steps from PET-MAD (96 atoms): 165 s on 8 vCPUs (Intel Xeon).", "PBEsol relaxations and responses to fields and strains, for 1 phase, in our DFT code (96 atoms): 5,424 s on 16 vCPUs (Intel Xeon).", "the phases relaxed again in LDA, in our DFT code, with steps from PET-MAD (96 atoms): 98 s on 8 vCPUs (AMD EPYC).", "LDA relaxations and responses to fields and strains, for 1 phase, in our DFT code (96 atoms): 6,938 s on 16 vCPUs (Intel Xeon).", "HSE06 relaxations and responses to fields and strains, for 1 phase, in our DFT code (96 atoms): 346 s on one H100."]}